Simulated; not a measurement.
{"formula": "TlPuV2O8", "space_group": "C2/m", "property": "magnetic ordering temperature, exchange couplings and magnons", "method": {"name": "r²SCAN+U (U = 1 eV on Pu and 1 eV on V) fit to collinear orders' energies, with a classical Monte Carlo", "program": "The DFT code and UppASD 6.0.2", "known_error": "Our tests had too few crystals with such spins to give its error."}, "notes": ["These values belong to the calculated collinear order, which may well not be the real one, and another order would have others.", "The couplings are from the energies of collinear orders, with the relaxed crystal held. 10 runs were made, in cells of up to 24 atoms. The k-meshes have 24 to 36 points.", "The Curie–Weiss temperature is much rougher than an ordering temperature, and can have the wrong sign where couplings compete.", "With the same couplings, quantum spins S would have mean-field and Curie–Weiss temperatures (S + 1)/S times as large as these classical ones.", "With a U the couplings and magnons may still be too strong. Classical spins order too low, which can hide that in the temperature.", "The remaining notes are on the crystal's structure and ground state.", "r²SCAN+U can choose the wrong magnetic order, or give one to a crystal that really has none."], "caution": "Some of these results are doubtful; see the notes after them.", "structure": {"cell": {"a": 9.169, "b": 5.872, "c": 8.04, "beta": 92.76}, "sites": [["Tl", "2a", 0, 0, 0], ["Pu", "2c", 0, 0, 0.5], ["V", "4i", 0.3679, 0, 0.7134], ["O", "4i", 0.227, 0, 0.562], ["O", "4i", 0.3073, 0, 0.8985], ["O", "8j", 0.0276, 0.252, 0.313]], "relaxed_in": "r²SCAN+U (U = 1 eV on Pu and 1 eV on V)", "starting_structure": "a calculated one from the Alexandria database"}, "values": {"curie_temperature_K": null}, "ground_state": {"method": "r²SCAN+U", "program": "dft", "energy_above_hull_meV_per_atom": 67, "magnetic_order": "ferromagnetic", "kind_of_order_is_decided_in_this_method": false}, "notes_on_the_results": {"notes": ["Because of the f moments of Pu, none of the figures below is given as a value.", "They are fitted to E = −Σ J e·e over pairs of unit vectors, so a positive J favours parallel spins. There are 3 couplings, out to 8.0 Å, which take in those of longer bonds. The fit misses the energies by 0.00 meV per spin, where those energies span 4.7 meV per spin. The spins are Pu 3.0 μB, by the orders' net moments. Spin–orbit coupling is left out, and the functional describes the f moments of Pu badly, so what follows may be far from the truth.", "The chief couplings in meV, each with the first atom's number of such neighbours: Pu–Pu +1.18 (4 at 5.44 Å), −0.36 (2 at 5.87 Å), +0.01 (2 at 8.04 Å).", "All of one atom's couplings add up to: Pu +4.04 meV.", "In the model this order is stable against every small turn, so no spiral, canting or other order lies lower.", "In a classical Monte Carlo (UppASD) it orders at 6.7 K, against 16 K in mean field. In one direction its order has next to no stiffness, since its layers or chains are hardly coupled or since couplings cancel, and a lone layer or chain of such spins never quite orders. So the Monte Carlo's figure is only an estimate: the temperature at which the order spreads across the finite sample that was simulated, or across one of its layers. Whether and where the real crystal orders would depend on its anisotropy and on quantum fluctuations, which are left out. The Curie–Weiss temperature is +16 K for these classical spins.", "Magnons, by UppASD's linear spin-wave theory without anisotropy: their band is 6.3 meV wide, and the stiffness D of ħω = Dq² is 4.1 meV Å², the geometric mean of three principal values that run from 0.39 to 33. That is an exchange stiffness A of 0.02 pJ/m.", "The remaining notes are on the crystal's structure and ground state.", "The ground state's moments on plutonium are the spins alone, without the orbital moments that spin–orbit coupling brings. The real moments on plutonium, and their order, may be quite different, or they may vanish.", "The magnetic order is undecided, since the lowest states are too close to rank with confidence."]}, "run_times": {"this_property": ["r²SCAN+U single point, 4 runs (24 atoms, spin-polarised): from 26 s (24 k-points) to 48 s (36 k-points) on 16 vCPUs (Intel Xeon), summing to 2.7 min.", "r²SCAN+U single point, 6 runs (24 atoms, 24 k-points, spin-polarised): 2.0 to 3.1 min each on 4 vCPUs (Intel Xeon), summing to 15 min.", "UppASD, classical Heisenberg Monte Carlo temperature scan with the model's ground state and spin waves (1 spin and 4 couplings per cell, supercells of some thousands of spins): 28 s on 16 vCPUs (AMD EPYC).", "Together these used 1.9 vCPU-hours."]}}